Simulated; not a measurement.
{"formula": "Ba6Zn2N", "space_group": "P2_1/c", "property": "orbital make-up of the electronic states", "method": {"name": "r²SCAN, with Löwdin's projections of the states", "program": "our DFT code", "known_error": "In our tests on 61 crystals, our DFT code and VASP agreed within 0.05 eV on a centre and 1 point on a share nine times in ten, but another choice of orbitals often changes a share by 10 to 60% of itself, and typically moves a centre by 0.1 eV, or by 0.3 for an early metal's d and 0.7 for a metal's p."}, "notes": ["Our DFT code projects the states on free atoms' orbitals, made orthogonal by Löwdin's method, and our own script averages over energy, so counts and shares are approximate.", "A shell's centre is the mean energy of the middle 80% of its filled states, over all its element's atoms, and its marks are the means around their 10% and 90% points. Its count includes its share of the bonds, so a formally empty shell has one too.", "What a shell has below the lowest energy that is counted, as in the 2s bands of N, O and F, is left out, so its count can be short.", "In our tests against measurement (in arXiv:1505.05245 and arXiv:2007.11150), r²SCAN put the d states of Zn and Cd 1.6 to 3.2 eV too high.", "Energies are from the Fermi level, and states are counted down to −12 eV, or −17 for Ba 5p and Zn 3d. A shell may have gaps between its marks, so its centre is a mean and needn't be a level. Weight in a distant band can pull a mark far out, and the centre too.", "Densities of states are of both spins, and are converged to about 5%, except beside narrow peaks and in dips. Those at the Fermi level are averaged over about 0.1 eV, so beside a steep edge they take in its tail.", "The rest of the states lies in shells that aren't named, such as most elements' outer s, or in no orbital, as between the atoms. Most metals' empty p shells aren't projected on, so their neighbours' counts and shares take in part of that weight.", "The empty d shell of Ba is projected on for the shares, and not for the counts.", "The d shell of Ba is wide enough to take in part of the neighbours' states, so its weight at the Fermi level can be too high.", "These states are calculated without spin–orbit coupling, which would split Ba 5p.", "The remaining notes are on the crystal's structure and ground state.", "r²SCAN can give a metal moments that are too large, or that the real one lacks, and can choose the wrong order."], "caution": "The crystal's structure or ground state is in some doubt; see the notes after the results.", "structure": {"cell": {"a": 7.861, "b": 8.459, "c": 13.383, "beta": 125.05}, "sites": [["Ba", "4e", 0.1334, 0.0206, 0.236], ["Ba", "4e", 0.2263, 0.7236, 0.049], ["Ba", "4e", 0.3345, 0.183, 0.0507], ["Zn", "4e", 0.2765, 0.0768, 0.7493], ["N", "2a", 0, 0, 0]], "relaxed_in": "r²SCAN", "starting_structure": "a calculated one from the Alexandria database"}, "values": {"filled_shells": {"Ba 5p": {"electrons_per_atom": 6.0, "centre_eV": -14.33, "lower_mark_eV": -14.8, "upper_mark_eV": -13.9}, "Zn 3d": {"electrons_per_atom": 10.0, "centre_eV": -7.19, "lower_mark_eV": -7.2, "upper_mark_eV": -7.1}, "N 2p": {"electrons_per_atom": 4.8, "centre_eV": -2.18, "lower_mark_eV": -2.3, "upper_mark_eV": -1.5}}, "states_at_the_fermi_level_per_eV_per_atom": 0.4, "mean_states_per_eV_per_atom_in_ranges_from_the_fermi_level": {"−1.5 to 0 eV": 0.66, "−0.3 to 0 eV": 0.5, "0 to 0.3 eV": 0.85, "0 to 1.5 eV": 1.14}, "shares_at_the_fermi_level_percent": {"Ba 5d": 70, "N 2p": 2, "the rest": 28}, "states_at_the_fermi_level_per_eV_per_atom_of_its_element": {"Ba 5d": 0.42, "Zn 3d": 0.002, "N 2p": 0.061}}, "ground_state": {"method": "r²SCAN", "program": "our DFT code", "energy_above_hull_meV_per_atom": 25, "magnetic_order": "ferrimagnetic"}, "notes_on_the_results": {"notes": ["Within 1.5 eV of the Fermi level the density of states, per eV and atom and averaged over about 0.1 eV, is highest (1.60) at +1.10 eV. Within 1.5 eV of the Fermi level it is lowest (0.098) at the lower end of that range.", "The remaining notes are on the crystal's structure and ground state.", "In its magnetic order, a distortion shifts atoms by up to 0.02 Å, which is averaged out in the structure that is given."]}, "run_times": {"this_property": ["Our DFT code, r²SCAN single point with density of states, 2 runs (18 atoms, 100 k-points, 432-point k-mesh for the density of states, spin-polarised): 7.1 to 7.6 min each on 16 vCPUs (AMD EPYC).", "Of these, the runs added for the analysis of the shells (methods run: r²SCAN) used 1.9 vCPU-hours.", "Of these, the runs added for the analysis of the Fermi level (methods run: r²SCAN) used 2.0 vCPU-hours.", "A calculation may also rest on runs that weren't added for it."]}}